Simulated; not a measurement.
{"material": "amorphous SiO₂/largely crystalline HfO₂ with an oxide layer of 50% Dy and 50% Mg", "family": "dipole layers between amorphous silica and largely crystalline hafnia", "design": {"dopant": "Mg", "codopant": "Dy", "share": 50}, "added_cations_1e14_per_cm2": {"Dy": 3.63, "Mg": 3.63}, "method": "Learned potentials made this structure. NEP89 quenched the two films, and PET-MAD relaxed them, and then, with every mass set to 25 u, melted the middle of the stack at 5000 K, held it at 3200 K for 4.5 ps, cooled it to 1400 K in 9 ps and then to 100 K, and relaxed it. r²SCAN in our DFT code at 500 eV (PAW, Γ point, dipole correction) then relaxed it for up to 12 steps, towards 0.12 eV/Å. Atoms tagged 0 stayed where the potentials put them, and those tagged 2 moved as one body. The undoped stacks' and crystalline oxides' values were calculated beforehand in our DFT code, with the same PAW files. A threshold shift is the vacuum step of a blank, which is the same stack with a layer of HfO₂, less this stack's. The learned potential is poor for open 4f shells, so it melted Y in place of Dy, and only the DFT relaxation tells the two apart. There Dy is trivalent, with its 4f electrons held in the core, so their levels are left out of the gap.", "check_against_measurements": "This method missed its check: for six elements, differences between mean shifts were 0.32 V off, where 0.25 was allowed and predicting no change gives 0.44. That supports a large change's direction, and not its size. The other quantities are unchecked. Measured with Dy alone, in other stacks: about −0.25 V from a 1 nm cap, of which an unknown share reached the interface (Van Elshocht et al., Journal of Vacuum Science and Technology B 27, 209, 2009).", "limits": "There is no silicon channel, gate metal or fixed charge, and the layer was put at the interface by hand. The potentials have no explicit long-range electrostatics. PET-MAD's energies favour large dipoles more than r²SCAN's do, so it probably exaggerates differences between layers. The slab's free faces can set its gap. The melt's height is fixed by an assumed volume for each oxide, which the added thickness mostly repeats.", "note": "This is one small glass. Its step scatters from glass to glass by 0.6 to 1.2 V, depending on the layer, so only the mean of many is a prediction. A state's shares are as our DFT code divides it among the atoms, and another division would give other shares.", "caution": "Some of these results are doubtful; see the notes after them.", "zero_of_the_shifts": "The blank only adds HfO₂ to HfO₂, which should shift nothing, yet its vacuum step lies 0.26 ± 0.05 V from that of the stack with no layer, for an unknown cause. So the zero of these shifts is unsure by about that much, and those from the blank were mostly more negative than the measured ones.", "threshold_shift_of_all_cells_V": {"mean": -0.388, "standard_error": 0.078, "cells": 128, "mean_from_the_stack_with_no_layer": -0.124}, "r2SCAN": {"vacuum_step_hafnia_less_silica_eV": -1.666, "slab_gap_eV": 4.117, "highest_filled_state_shares": {"O": 0.94, "Si": 0.04, "Hf": 0.0, "Dy": 0.01, "Mg": 0.01}, "lowest_empty_state_shares": {"O": 0.4, "Si": 0.0, "Hf": 0.6, "Dy": 0.0, "Mg": 0.0}, "threshold_shift_V": 0.899, "largest_force_left_eV_per_angstrom": 0.061, "dopants": {"Dy": {"effective_coordination_number": 4.94, "oxygen_bond_angstrom": 2.263, "share_of_its_oxygens_on_Si": 0.65, "share_of_its_oxygens_on_Hf": 0.45}, "Mg": {"effective_coordination_number": 3.78, "oxygen_bond_angstrom": 1.971, "share_of_its_oxygens_on_Si": 0.87, "share_of_its_oxygens_on_Hf": 0.13}}, "Si_O_Si_bridges": 39, "oxygens_on_one_Si": 18, "O_O_bonds": 0}, "structure_from_the_learned_potentials": {"cell_angstrom": [10.5, 10.5, 29.0], "elements": "O Si Si O O Si Si O O Si O O O O O O Si Si O O O O O Si O O O O O Si O O Si Si Si O O O O O Si O Si O O Si O Si O O O O O O Si Si Si O Si O Si O O O O O Si Si Si O O O O O Hf O O O O O Hf O Hf O Hf O O O O Hf O O O O O Hf O Hf Hf O Hf O O Hf Hf O O O O Hf O O Hf O O Hf Hf O Hf Hf O Hf Hf O O O Hf O O O O Hf O Hf O O Hf Hf O O O O O O Dy O O O Mg O O O O Dy Mg Dy Mg Dy Mg O O O", "tags": "100010010110110111110011000011111010011100101100100110011100101100100111222212212121221211222221122221211212112212211212111111212112211222111111111111111111111111", "positions_angstrom": [[1.552, 2.65, 11.04], [0.858, 0.258, 6.797], [0.683, 7.931, 6.45], [0.767, 7.976, 8.08], [2.797, 1.988, 14.052], [5.648, 7.048, 6.704], [1.409, 3.101, 6.863], [3.779, 7.475, 12.422], [6.904, 7.275, 5.652], [1.878, 0.779, 13.436], [10.452, 5.207, 16.11], [8.52, 2.298, 8.325], [6.106, 0.288, 12.323], [5.25, 0.188, 14.612], [2.857, 6.079, 8.169], [2.957, 0.313, 12.243], [2.71, 6.205, 12.507], [6.718, 10.466, 13.935], [7.607, 5.391, 12.208], [2.076, 9.205, 10.277], [10.346, 3.455, 6.604], [1.143, 9.414, 5.916], [3.474, 6.247, 17.875], [9.465, 9.077, 11.516], [4.306, 6.373, 6.048], [8.108, 4.556, 7.103], [7.948, 8.412, 7.736], [8.141, 2.042, 5.852], [8.427, 10.356, 11.478], [7.76, 2.679, 9.749], [6.292, 7.438, 11.574], [2.17, 5.959, 10.951], [4.737, 7.742, 11.146], [8.178, 8.204, 6.116], [6.944, 0.127, 10.908], [1.36, 10.481, 8.32], [1.685, 6.778, 5.922], [3.363, 1.201, 9.846], [6.69, 9.468, 9.765], [1.766, 6.486, 13.759], [8.206, 0.493, 6.405], [6.148, 6.028, 7.852], [4.475, 4.561, 14.176], [6.993, 0.261, 7.5], [8.269, 6.045, 14.86], [3.191, 10.303, 10.701], [1.627, 2.932, 8.45], [8.802, 3.104, 6.929], [10.056, 9.239, 10.007], [5.395, 8.51, 7.433], [6.852, 3.969, 9.355], [8.719, 2.902, 11.001], [4.465, 6.611, 10.021], [9.749, 0.4, 6.92], [2.838, 5.842, 6.575], [2.519, 2.677, 9.806], [7.673, 6.564, 11.111], [8.782, 7.618, 11.572], [6.639, 9.308, 8.169], [1.596, 1.596, 6.229], [9.347, 6.426, 15.967], [2.412, 4.269, 6.29], [4.479, 9.303, 10.724], [6.706, 1.502, 10.12], [9.667, 7.594, 5.926], [8.064, 9.692, 5.411], [3.212, 5.609, 9.708], [0.899, 9.18, 9.171], [7.376, 5.182, 8.421], [8.02, 6.165, 9.574], [10.038, 7.928, 15.985], [3.52, 4.003, 9.765], [4.61, 6.494, 21.778], [4.28, 8.243, 23.589], [3.131, 9.994, 23.163], [7.088, 4.744, 23.542], [8.539, 4.811, 19.604], [9.533, 8.246, 23.586], [7.131, 9.997, 21.583], [0.739, 1.282, 19.85], [0.467, 1.244, 22.056], [8.886, 3.022, 17.881], [5.724, 4.743, 22.064], [0.764, 8.251, 19.949], [3.134, 2.993, 23.16], [1.836, 4.749, 23.539], [3.427, 0.729, 16.823], [7.137, 6.488, 21.581], [6.039, 3.002, 17.943], [7.31, 9.978, 19.386], [4.607, 2.994, 21.77], [4.606, 9.996, 21.778], [9.858, 6.497, 21.773], [1.835, 1.244, 23.529], [9.532, 4.749, 23.589], [2.036, 10.02, 19.528], [8.785, 6.428, 17.589], [8.387, 6.494, 23.166], [5.722, 1.246, 22.068], [9.53, 1.24, 23.584], [8.386, 2.995, 23.171], [5.745, 5.587, 14.362], [1.882, 2.998, 21.576], [2.18, 3.006, 19.515], [4.748, 4.7, 18.339], [7.137, 2.994, 21.585], [3.294, 1.156, 19.57], [9.858, 2.998, 21.781], [8.469, 1.2, 19.597], [9.985, 1.22, 18.043], [9.852, 9.994, 21.768], [7.091, 8.244, 23.535], [10.058, 4.684, 18.177], [1.882, 9.991, 21.576], [1.886, 6.493, 21.576], [7.463, 2.968, 19.434], [7.367, 6.505, 19.441], [4.276, 1.248, 23.589], [4.755, 8.054, 17.934], [3.134, 6.493, 23.164], [3.526, 3.09, 17.898], [4.768, 1.335, 18.169], [2.172, 6.51, 19.493], [6.009, 6.413, 17.898], [0.78, 4.774, 19.88], [0.822, 9.914, 17.977], [0.473, 4.748, 22.062], [1.822, 10.13, 14.571], [1.839, 8.246, 23.533], [3.326, 4.725, 19.826], [3.268, 8.402, 19.268], [8.385, 9.993, 23.165], [7.088, 1.248, 23.544], [10.024, 8.332, 18.143], [6.01, 8.18, 19.881], [4.278, 4.74, 23.584], [0.471, 8.247, 22.058], [5.72, 8.245, 22.064], [8.528, 8.199, 19.536], [5.998, 1.226, 19.902], [6.012, 4.75, 19.924], [0.101, 1.304, 16.158], [8.762, 10.002, 17.774], [5.743, 9.946, 17.957], [2.174, 6.5, 15.863], [0.89, 6.629, 17.978], [3.624, 4.887, 12.833], [7.882, 1.05, 14.277], [3.613, 9.912, 15.386], [3.766, 8.176, 16.216], [10.355, 9.211, 12.799], [7.359, 8.997, 14.12], [5.356, 3.194, 13.856], [9.822, 10.229, 14.621], [6.917, 7.132, 13.805], [7.38, 4.107, 13.834], [10.346, 2.204, 11.588], [2.153, 2.362, 16.096], [4.56, 1.494, 13.254], [3.459, 4.574, 15.48], [0.367, 1.279, 13.179], [0.94, 3.107, 17.927]]}, "structure_after_r2SCAN": {"cell_angstrom": [10.5, 10.5, 29.0], "elements": "O Si Si O O Si Si O O Si O O O O O O Si Si O O O O O Si O O O O O Si O O Si Si Si O O O O O Si O Si O O Si O Si O O O O O O Si Si Si O Si O Si O O O O O Si Si Si O O O O O Hf O O O O O Hf O Hf O Hf O O O O Hf O O O O O Hf O Hf Hf O Hf O O Hf Hf O O O O Hf O O Hf O O Hf Hf O Hf Hf O Hf Hf O O O Hf O O O O Hf O Hf O O Hf Hf O O O O O O Dy O O O Mg O O O O Dy Mg Dy Mg Dy Mg O O O", "tags": "100010010110110111110011000011111010011100101100100110011100101100100111222212212121221211222221122221211212112212211212111111212112211222111111111111111111111111", "positions_angstrom": [[1.676, 2.628, 11.021], [0.858, 0.258, 6.797], [0.683, 7.931, 6.45], [0.767, 7.976, 8.08], [2.763, 2.052, 13.932], [5.648, 7.048, 6.704], [1.409, 3.101, 6.863], [3.834, 7.403, 12.371], [6.904, 7.275, 5.652], [1.88, 0.82, 13.28], [10.532, 4.979, 15.844], [8.52, 2.298, 8.325], [6.054, 0.205, 12.308], [5.186, 0.162, 14.613], [2.857, 6.079, 8.169], [2.998, 0.279, 12.175], [2.784, 6.113, 12.439], [6.651, 10.411, 13.916], [7.626, 5.324, 11.969], [2.068, 9.178, 10.275], [10.346, 3.455, 6.604], [1.143, 9.414, 5.916], [3.524, 6.09, 17.648], [9.509, 9.039, 11.485], [4.306, 6.373, 6.048], [8.108, 4.556, 7.103], [7.948, 8.412, 7.736], [8.141, 2.042, 5.852], [8.414, 10.268, 11.561], [7.775, 2.687, 9.753], [6.357, 7.453, 11.495], [2.251, 5.868, 10.893], [4.783, 7.686, 11.094], [8.178, 8.204, 6.116], [6.963, 0.092, 10.933], [1.36, 10.481, 8.32], [1.685, 6.778, 5.922], [3.404, 1.146, 9.768], [6.718, 9.476, 9.761], [1.766, 6.352, 13.626], [8.206, 0.493, 6.405], [6.148, 6.028, 7.852], [4.686, 4.52, 14.087], [6.993, 0.261, 7.5], [8.437, 5.889, 14.526], [3.222, 10.256, 10.634], [1.627, 2.932, 8.45], [8.802, 3.104, 6.929], [10.036, 9.288, 9.972], [5.395, 8.51, 7.433], [6.852, 3.969, 9.355], [8.74, 2.923, 11.012], [4.547, 6.534, 9.988], [9.749, 0.4, 6.92], [2.838, 5.842, 6.575], [2.596, 2.642, 9.747], [7.721, 6.571, 10.997], [8.838, 7.574, 11.546], [6.639, 9.308, 8.169], [1.596, 1.596, 6.229], [9.459, 6.218, 15.692], [2.412, 4.269, 6.29], [4.483, 9.231, 10.647], [6.76, 1.499, 10.187], [9.667, 7.594, 5.926], [8.064, 9.692, 5.411], [3.288, 5.549, 9.655], [0.899, 9.18, 9.171], [7.376, 5.182, 8.421], [8.098, 6.198, 9.469], [10.097, 7.733, 15.742], [3.618, 3.945, 9.668], [4.654, 6.255, 21.439], [4.324, 8.004, 23.25], [3.175, 9.755, 22.824], [7.133, 4.505, 23.204], [8.576, 4.586, 19.309], [9.577, 8.008, 23.248], [7.175, 9.758, 21.245], [0.774, 1.042, 19.538], [0.511, 1.005, 21.718], [8.885, 2.794, 17.62], [5.768, 4.504, 21.726], [0.819, 8.032, 19.613], [3.178, 2.754, 22.822], [1.88, 4.51, 23.2], [3.241, 0.088, 17.011], [7.181, 6.249, 21.243], [6.05, 2.722, 17.605], [7.338, 9.706, 19.068], [4.651, 2.755, 21.431], [4.65, 9.758, 21.44], [9.902, 6.258, 21.435], [1.879, 1.005, 23.19], [9.576, 4.51, 23.251], [2.147, 9.847, 19.11], [8.823, 6.169, 17.277], [8.431, 6.255, 22.828], [5.766, 1.007, 21.729], [9.574, 1.001, 23.246], [8.43, 2.756, 22.833], [5.958, 5.518, 14.142], [1.926, 2.759, 21.238], [2.23, 2.772, 19.194], [4.73, 4.432, 17.841], [7.182, 2.756, 21.246], [3.367, 0.998, 19.424], [9.902, 2.759, 21.442], [8.453, 0.971, 19.333], [9.924, 0.973, 17.862], [9.896, 9.755, 21.429], [7.135, 8.005, 23.196], [10.095, 4.43, 17.882], [1.926, 9.752, 21.237], [1.93, 6.255, 21.238], [7.446, 2.776, 19.105], [7.377, 6.236, 19.085], [4.32, 1.01, 23.25], [4.797, 7.814, 17.641], [3.178, 6.254, 22.826], [3.53, 2.713, 17.499], [4.798, 1.054, 17.945], [2.212, 6.308, 19.193], [6.04, 6.176, 17.525], [0.821, 4.54, 19.56], [0.771, 9.722, 17.683], [0.517, 4.509, 21.723], [1.889, 10.279, 14.54], [1.883, 8.007, 23.195], [3.372, 4.443, 19.399], [3.319, 8.185, 18.998], [8.429, 9.754, 22.826], [7.132, 1.009, 23.205], [10.058, 8.101, 17.871], [6.037, 7.925, 19.542], [4.322, 4.501, 23.245], [0.516, 8.009, 21.72], [5.764, 8.006, 21.726], [8.549, 7.932, 19.232], [6.015, 0.984, 19.586], [6.023, 4.501, 19.524], [-0.083, 1.088, 15.937], [8.74, 9.756, 17.497], [5.8, 9.705, 17.647], [2.253, 6.25, 15.695], [0.933, 6.405, 17.687], [3.72, 4.825, 12.817], [7.817, 0.991, 14.208], [3.611, 9.647, 15.236], [3.821, 7.897, 15.903], [10.466, 9.146, 12.721], [7.319, 8.949, 14.101], [5.488, 3.124, 13.724], [9.667, 10.152, 14.459], [7.052, 7.07, 13.654], [7.531, 4.0, 13.546], [10.428, 2.279, 11.496], [2.017, 1.716, 15.964], [4.55, 1.497, 13.211], [3.873, 4.609, 15.512], [0.346, 1.23, 13.034], [0.939, 2.828, 17.632]]}, "notes_on_the_results": {"known_limit": "Where our DFT code holds a lanthanide's 4f shell in the core, it uses pslibrary's PAW files with an added f projector. That projector was set by agreement with VASP, so a repeat in VASP isn't wholly independent. "}, "run_times": ["melt and quench of 2 cells with the learned potential PET-MAD, 64 runs (162 atoms): 2,444 to 7,464 s each on 4 vCPUs (AMD EPYC, Intel Xeon).", "r²SCAN relaxation in our DFT code, 128 runs (162 atoms): 111 to 1,557 s each on 16 vCPUs (AMD EPYC, Intel Xeon).", "HSE06 single point in our DFT code, 4 runs (162 atoms): 434 to 1,188 s each on 16 vCPUs (AMD EPYC, Intel Xeon)."]}